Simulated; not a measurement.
{"formula": "RbMgVI6", "space_group": "C2", "property": "relaxed structure and formation energy", "method": {"name": "r²SCAN+U+rVV10 (U = 1 eV on V)", "program": "our DFT code", "known_error": "On oxides and halides with a U in our tests, it missed measured formation enthalpies by 0.03 eV per atom and volumes by 2% on average. Its competing phases and elements may have used any of our builds. Put on one zero, their energies agreed within 0.13 meV per atom in nine of ten, but about one magnetic run in fifty ended in another state."}, "notes": ["A learned potential took the relaxation's first steps, and DFT finished it. No distortion of lower symmetry was looked for, except any that an order of spins or orbitals brings, so the crystal may be unstable against one.", "The values with spin–orbit coupling rest on a further run, with no atom moved and the spins started along c. All the others leave it out. In our tests on six compounds, our DFT code and VASP differed by 0.01 eV per atom on average in the coupling's effect on the formation energy.", "The hull is built from a list of measured and predicted phases of these elements, in the same method. Most of those were relaxed by a learned potential and then loosely by DFT, which in a few left the potential's cell as it was.", "The energies of the metals with a U, and of O₂, F₂ and Cl₂, each have a shift that is fitted to measured formation enthalpies.", "A label such as I1 counts that element's sites, in the structure's order.", "The formation energy is relative to bcc Rb, hcp Mg, V's fitted energy and solid I₂.", "Our list of phases has no other structure of this formula, so none was compared.", "In our tests on five chlorides and bromides, the gap in r²SCAN with a U was up to 1.5 eV too narrow.", "With spin–orbit coupling a gap in r²SCAN+U+rVV10 is usually too narrow, so it needn't be nearer the real one than the gap without.", "r²SCAN+U+rVV10 can choose the wrong magnetic order, or give one to a crystal that really has none.", "With a U, an order of the d orbitals can distort a crystal far more than it really does."], "caution": "Some of these results are doubtful; see the notes after them.", "structure": {"cell": {"a": 7.356, "b": 12.712, "c": 7.927, "beta": 90.54}, "sites": [["Rb", "2a", 0, 0, 0], ["Mg", "2b", 0, 0.3322, 0.5], ["V", "2b", 0, 0.6685, 0.5], ["I", "4c", 0.1278, 0.5051, 0.7069], ["I", "4c", 0.1759, 0.8118, 0.7059], ["I", "4c", 0.1924, 0.1803, 0.7055]], "relaxed_in": "r²SCAN+U+rVV10 (U = 1 eV on V)", "before_relaxation": {"source": "a calculated one from the Alexandria database", "space_group": "P312", "cell": {"a": 7.43, "c": 8.295}, "sites": [["Rb", "1a", 0, 0, 0], ["Mg", "1d", "1/3", "2/3", 0.5], ["V", "1f", "2/3", "1/3", 0.5], ["I", "6l", 0.3773, 0.0141, 0.3043]]}}, "values": {"formation_energy_eV_per_atom": -1.005, "energy_above_hull_meV_per_atom": 56, "band_gap_eV": 1.0, "gap_is_direct": false, "least_direct_gap_eV": 1.02, "density_g_per_cm3": 4.13, "volume_Å3_per_atom": 41.18, "magnetic_order": "ferromagnetic", "kind_of_order_is_decided_in_this_method": false, "net_moment_μB_per_formula_unit": 2.0, "formation_energy_with_spin_orbit_eV_per_atom": -0.989, "band_gap_with_spin_orbit_eV": 0.77, "dimensions_of_bonding": 3, "is_polar": true, "nearest_neighbours_Å": {"V–I": 2.76, "Mg–I": 2.89, "Rb–I": 3.57}, "neighbours": {"Rb": "6 I (4 at 3.57 and 2 at 3.59 Å) [RbI₆ octahedron, angles 82 to 100°]", "Mg": "6 I (4 at 2.89 and 2 at 2.91 Å) [MgI₆ octahedron, angles 81 to 97°]", "V": "6 I (2 at 2.76 and 4 at 2.80 Å) [VI₆ octahedron, angles 84 to 97°]", "I1": "1 V at 2.80 Å, 1 Mg at 2.89 Å and 1 Rb at 3.57 Å", "I2": "1 V at 2.76 Å, 1 Mg at 2.91 Å and 1 Rb at 3.59 Å", "I3": "1 V at 2.80 Å, 1 Mg at 2.89 Å and 1 Rb at 3.57 Å"}, "lowest_mixture_of_other_formulas": [{"formula": "RbMgI3", "space_group": "Pnma", "share_of_atoms": 0.278, "formation_energy_eV_per_atom": -1.433, "structure_is_from": "Alexandria"}, {"formula": "VI2", "space_group": "P-3m1", "share_of_atoms": 0.25, "formation_energy_eV_per_atom": -0.774, "structure_is_from": "the Materials Project"}, {"formula": "Mg2VI6", "space_group": "P-31m", "share_of_atoms": 0.25, "formation_energy_eV_per_atom": -1.074, "structure_is_by_analogy": true}, {"formula": "RbI3", "space_group": "Pnma", "share_of_atoms": 0.222, "formation_energy_eV_per_atom": -0.905, "structure_is_from": "the Materials Project"}], "energy_above_that_mixture_meV_per_atom": 56}, "notes_on_the_results": {"notes": ["Another state ties with parallel spins, which are shown by convention.", "The crystal's relaxation began in space group P312 with 9 atoms in the primitive cell, and didn't keep that symmetry.", "Through its 6 I, Mg shares edges with 3 V. Through its 6 I, V shares edges with 3 Mg. That count leaves out Rb.", "The magnetic order is undecided, since the lowest states are too close to rank with confidence. The spins lie 7.3 Å or more apart and hardly couple, so they would be paramagnetic at all but the lowest temperatures.", "Occupations of the d shells' natural orbitals, out of 1 for each spin, with U = 1 eV on V: V, majority 0.99 × 2, 0.39, 0.33, 0.16 and minority 0.24 × 2, 0.08, 0.05 × 2.", "The electrons with a U may settle in several states, and this is the lowest that a search found in this cell. The orbitals with a U have less symmetry than the starting structure, and the atoms were free to follow.", "The band gap is indirect, from Γ to the zone-boundary point k = (0, 1, 0). Both edges of the gap belong to the majority spin. The least direct gap within one spin lies at the zone-boundary point k = (0, 1, 0). Here k is in the reciprocal axes of the conventional cell."]}, "run_times": {"relaxation_and_ground_state": ["The learned potential PET-OMat, first guess at the structure, which DFT may not use (9 atoms): 8 s on 4 vCPUs (AMD EPYC).", "Our DFT code, r²SCAN+U+rVV10 single point (9 atoms, 3×3×3 k-mesh, spin-polarised): 1.8 min on 4 vCPUs (Intel Xeon).", "Our DFT code, r²SCAN+U+rVV10 search for the lowest filling of the orbitals, 3 runs (9 atoms, spin-polarised, light settings): from 70 s to 7.1 min (both of those: 8 k-points) on 4 vCPUs (Intel Xeon), summing to 14 min.", "Our DFT code, r²SCAN+U+rVV10 single point, 17 runs (9 atoms): from 12 s (3×3×3 k-mesh, light settings) to 59 s (36 k-points, spin-polarised, light settings) on 4 vCPUs, summing to 12 min.", "Our DFT code, r²SCAN+U+rVV10 single point, 7 runs (spin-polarised, light settings): from 12 s (18 atoms, 16 k-points) to 34 s (36 atoms, 9 k-points) on 16 vCPUs, summing to 3.0 min.", "Our DFT code, r²SCAN+U+rVV10 relaxation, 6 runs (spin-polarised): from 31 s (9 atoms, 3×3×3 k-mesh, 2 steps) to 91 s (9 atoms, 3×3×3 k-mesh, 8 steps) on 16 vCPUs, summing to 5.0 min.", "Our DFT code, r²SCAN+U+rVV10 single point with band energies, 2 runs (9 atoms, 108 k-points, spin-polarised): 43 s (bands at 35 k-points) and 54 s (bands at 69 k-points) on 16 vCPUs (Intel Xeon).", "Our DFT code, r²SCAN+U+rVV10 single point with band energies (9 atoms, 16 k-points, bands at 14 k-points, spin-polarised): 55 s on 4 vCPUs (Intel Xeon).", "Our DFT code, r²SCAN+U+rVV10+SOC single point with band energies, 2 runs (9 atoms, 16 k-points): 20 s (bands at 14 k-points) and 46 s (with a search for the band edges over many further k-points) on 16 vCPUs.", "Together these used 4.8 vCPU-hours."]}}